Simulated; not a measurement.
{"formula": "Sr4V3O10", "space_group": "Immm", "property": "magnetic moments under pressure", "method": {"name": "r²SCAN+U (U = 1 eV on V), from cells of slightly less and more volume with the shape and atoms relaxed, at 0 K", "program": "dft", "known_error": "In our tests of r²SCAN on three strongly magnetic metals, the net moment's fall with pressure was within 12% of the measured one in two of them, but three times too small in YFe₂, and in 29 crystals whose d ln m/d ln V was 1 or more, another meta-GGA found no magnetic order in half, and typically differed by a factor of two in the rest."}, "notes": ["The remaining notes are on the crystal's structure and ground state.", "r²SCAN+U can choose the wrong magnetic order, or give one to a crystal that really has none.", "A U can give moments to a compound with one d electron that really has none, as it does the metal SrVO₃, and VO₂, whose ions really pair.", "With a U, an order of the d orbitals can distort a crystal far more than it really does."], "caution": "The crystal's structure or ground state is in some doubt; see the notes after the results.", "values": {"log_moment_slope_with_log_volume": 0.74, "hydrostatic_bulk_modulus_GPa": 156}, "structure": {"cell": {"a": 3.845, "b": 3.898, "c": 27.655}, "sites": [["Sr", "4i", 0, 0, 0.2988], ["Sr", "4i", 0, 0, 0.4306], ["V", "2a", 0, 0, 0], ["V", "4i", 0, 0, 0.1389], ["O", "2b", 0, 0.5, 0.5], ["O", "2d", 0.5, 0, 0.5], ["O", "4i", 0, 0, 0.0718], ["O", "4i", 0, 0, 0.2078], ["O", "4j", 0.5, 0, 0.1389], ["O", "4j", 0.5, 0, 0.3609]], "relaxed_in": "r²SCAN+U (U = 1 eV on V)", "starting_structure": "a calculated one from the Materials Project"}, "ground_state": {"method": "r²SCAN+U", "program": "dft", "energy_above_hull_meV_per_atom": 10, "magnetic_order": "antiferromagnetic"}, "notes_on_the_results": {"notes": ["With 2% less and more volume (steps of 0.02 in ln V), and the shape and atoms relaxed, in the same magnetic order, the pressure changes by +3.30 and −2.95 GPa, which is a bulk modulus of 156 GPa. Each 1% of volume changes a by 0.32%, b by 0.35% and c by 0.33%.", "The integral of the spin density's size, which is 0.20 μB per atom, changes by −1.46% when squeezed and by +1.50% when stretched, so d ln m/d ln V is 0.74.", "The remaining notes are on the crystal's structure and ground state.", "The crystal's structure is within 0.1 Å of space group I4/mmm.", "The crystal's relaxation began in space group I4/mmm with 17 atoms in the primitive cell, and didn't keep that symmetry.", "The crystal comes out as a metal with its U, which suits insulators: a U favours moments, and an order of charges or orbitals that would open a gap can be missed."]}, "run_times": {"this_property": ["r²SCAN+U relaxation in a fixed cell, 9 runs (34 atoms, 225 k-points, spin-polarised): from 2.8 min (5 steps) to 10 min (7 steps) on 16 vCPUs, summing to 62 min."]}}